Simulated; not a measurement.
{"formula": "PtI4", "space_group": "Pbca", "property": "spin–orbit splittings at the band edges", "method": {"name": "r²SCAN with spin–orbit coupling", "program": "dft", "known_error": "In our tests on 11 semiconductors with no atom heavier than tellurium, r²SCAN's split-off energies were typically 5% under the measured ones (in Carrier and Wei, arXiv:cond-mat/0403409), while its gaps are usually too narrow, and its spin splittings have had only one test against measurement (Sakano et al., arXiv:1205.3005)."}, "notes": ["The bands, and so the gap, were made self-consistent with spin–orbit coupling, with no atom moved.", "The crystal has an inversion, which with time reversal keeps every level twofold, so no band's spins are split.", "The remaining notes are on the crystal's structure and ground state.", "With spin–orbit coupling a gap in r²SCAN+rVV10 is usually too narrow, so it needn't be nearer the real one than the gap without."], "caution": "The crystal's structure or ground state is in some doubt; see the notes after the results.", "values": {"r²SCAN_gap_without_the_coupling_eV": 0.85, "r²SCAN_gap_with_the_coupling_eV": 0.72, "valence_top_at": "Γ", "conduction_bottom_at": "Γ", "valence_spin_splitting_meV": 0, "valence_spin_splitting_coefficient_α_eV_Å": 0, "conduction_spin_splitting_meV": 0, "conduction_spin_splitting_coefficient_α_eV_Å": 0}, "structure": {"cell": {"a": 6.896, "b": 12.919, "c": 15.662}, "sites": [["Pt", "8c", 0.0905, 0.1675, 0.1886], ["I", "8c", 0.0634, 0.7107, 0.9327], ["I", "8c", 0.0875, 0.717, 0.6916], ["I", "8c", 0.2261, 0.55, 0.3165], ["I", "8c", 0.252, 0.545, 0.0709]], "relaxed_in": "r²SCAN+rVV10", "starting_structure": "a measured one from the Crystallography Open Database"}, "ground_state": {"method": "r²SCAN+rVV10", "program": "dft", "energy_above_hull_meV_per_atom": 0, "magnetic_order": "none"}, "notes_on_the_results": {"notes": ["Without the coupling, neither edge is a threefold level that lies clear of the other bands, so no split-off energy is given.", "The remaining notes are on the crystal's structure and ground state.", "Learned potentials relaxed some other structures of this formula and put them higher, and DFT didn't calculate them, so one may still be lower.", "The ground state's band edges weren't searched for again with spin–orbit coupling, so its gap with that may be too wide.", "In our tests on compounds of Rh, Ir, Pd, Pt or Au with oxygen or a halogen, so narrow a gap in r²SCAN+rVV10 was typically 45 to 65% narrower than HSE06's, which may itself be too wide."]}, "run_times": {"this_property": ["r²SCAN single point (40 atoms, 8 k-points): 62 s on 4 vCPUs (Intel Xeon).", "r²SCAN single point (40 atoms, 36 k-points): 72 s on 16 vCPUs (Intel Xeon).", "r²SCAN single point with band energies, 4 runs (40 atoms, 16 k-points): from 35 s (bands at 43 k-points) to 51 s (bands at 20 k-points) on 16 vCPUs, summing to 2.7 min.", "r²SCAN+SOC single point with band energies (40 atoms, 16 k-points, with a search for the band edges over many further k-points): 2.0 min on 16 vCPUs (Intel Xeon).", "Together these used 1.7 vCPU-hours."]}}